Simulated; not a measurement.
{"property": "formation energy and charge levels of a defect in a 2D semiconductor or insulator", "host": "monolayer WS₂ (2H)", "formula": "WS2", "defect": "Ca on a site of S", "symbol": "Ca_S", "series": ["Atoms on a site of S, in monolayer WS₂, with what is put in changing", "Monolayers with Ca on the site of an anion, with the host changing"], "method": "Plane-wave PAW DFT in our DFT code, on a free-standing monolayer that repeats only in its plane, with no symmetry and no vibrations. r²SCAN+rVV10 made 71 rough relaxations in a cell of 48 sites at one k-point, from different sites, remade bonds, random moves and net spins, and from the lowest neutral shapes among 120 relaxations in a learned potential. The search had no starts from the learned potential PET-MAD. In 3,051 other cases its starts gave a neutral form over 0.1 eV (4% of a typical gap) below the other first starts' in 1.0%, and such a form of another defect in 2.4%. That test covered only neutral states. r²SCAN+rVV10 relaxed the lowest few at each charge in the main cell of 108 sites at Γ, and HSE06, which has no dispersion here, relaxed the lowest few of those, and each charge's shape at the next. r²SCAN+rVV10 also tried HSE06's lowest. rev-vdW-DF2 relaxed only r²SCAN+rVV10's lowest, or failing that HSE06's. Each of these three functionals has its own lattice, which is held. Forces were brought under 0.025 eV/Å. The charges from −2 to +2 were tried. The screened hybrid is a single point on HSE06's structure. It is r²SCAN with a share of exact exchange that follows the sheet's calculated screening, from 7% at short range to 100% at long range. Spin–orbit coupling is only in the values that name it, which are single points with any moment along the normal. Each listed charge's lowest state in the main cell was tested by our DFT code's search for lower electronic states. A charged cell is corrected to a lone defect by our own form of the dielectric-slab correction (after Komsa and others, Phys. Rev. X 4, 031044), with r²SCAN+rVV10's static polarisabilities and the far atoms' potentials.", "lab_check_and_known_error": "This kind missed its lab check for levels, sites and ionisation energies, and passed it for the type of doping. The levels were measured by tunnelling in Mo and W dichalcogenides on substrates, while these sheets are free, and are themselves uncertain by 0.1 to 0.35 eV. With spin–orbit shifts added, HSE06's one-electron levels missed 21 measured depths by 0.30 eV on average (14% of the gap, against a mark of 10%), mostly by being shallower, and ordered 87% of clearly different pairs rightly. Its charge transition levels missed 12 by 0.29 eV (15%), the screened hybrid's by 0.27 (14%), and both ordered only 55% rightly. HSE06 had the measured type of doping in 24 of 26 cases, and the site, shape or spin in 10 of 14, some of them measured on thicker crystals, and two hosts' ionisation energies missed by 3% on average. Before doubtful measurements were set aside those were 25 of 29, 10 of 15 and, for three hosts, 6%. No formation energy was checked against a measurement. In r²SCAN+rVV10, and mostly in Mo and W dichalcogenides, a cell about twice as large moved formation energies and levels by 0.02 eV on average (under 1% of the mean energy or gap), though a shallow carrier's can move by 0.2. In that functional VASP repeated 49 formation energies to 0.02 eV on average (0.7% of their mean size), and 99 levels to under 0.01 eV (0.3% of the gap). In 59 cases from across this kind, a search with three times the starts found an HSE06 state that was over 0.1 eV lower (4% of a typical gap) at 10 of 195 charges, by up to 0.85 eV, though at none in a Mo or W dichalcogenide.", "definitions": "A defect counts as named while its guests stay near their sites and no other atom leaves its own by most of a bond. Other defects of the same atoms, such as swaps, weren't searched in full. Charge transition levels are thermodynamic, between the lowest shapes and spins found at each charge, and include the weakly screened energy of charging a sheet in vacuum. Of the band gaps, only the screened hybrid's and G₀W₀'s have that energy too, so a level just beyond another method's edge (a negative depth) can be inside a free sheet's gap. The screened hybrid's depths can be a few tenths of an eV too large, as its gap is mostly wider than G₀W₀'s and lacks spin–orbit coupling. A substrate or a dielectric would narrow the gap, and make donors and acceptors shallower. A carrier spreads over the cell if its mean weight on the outer half of the atoms is over 60% of that on all. A charge that is only such a carrier isn't counted, and a method that doesn't hold a charge has no value for its levels. A defect that is positive at mid-gap acts as a donor, and one that is negative as an acceptor, while a neutral one may still be a deep trap. There two charges are given where a level lies within 0.1 eV, and a neutral defect's spread carrier counts as given up. The screening length is 2π times the in-plane polarisability. One-electron levels are Kohn–Sham eigenvalues above that method's valence band, aligned by the far atoms with no charge correction. They're among the ten bands on either side of the last filled one, less those that spread over the cell. Without spin or spin–orbit coupling each holds two electrons. HSE06's solid reservoirs have r²SCAN+rVV10's cells, which are scaled to its own minimum unless they hold layers, chains or molecules. In a limit that is rich in one of the host's elements, the monolayer sets the other's, and no further compound is considered. A method in which the monolayer is unstable against its elements has no such limits. Heights count from the bent sheet, and nearest atoms are in Å from the defect's middle, with z along the normal. Moments are Hirshfeld's. A small v is a vacancy.", "notes": ["In r²SCAN+rVV10 the level to the charge -2 lies well inside the conduction band, and isn't listed."], "host_values": {"lattice_constants_Å": {"HSE06": [3.159], "r²SCAN+rVV10": [3.17], "rev-vdW-DF2": [3.173]}, "bonds_in_HSE06_Å": {"W–S": [2.4]}, "band_gap_eV": {"HSE06": 2.36, "screened hybrid": 2.93, "r²SCAN+rVV10": 1.97, "rev-vdW-DF2": 1.86, "r²SCAN+rVV10 with spin–orbit coupling": 1.71, "G₀W₀ from r²SCAN, on HSE06's structure": 2.7}, "valence_band_from_the_vacuum_eV": {"HSE06": -6.11, "screened hybrid": -6.43, "r²SCAN+rVV10": -5.95, "rev-vdW-DF2": -5.93, "r²SCAN+rVV10 with spin–orbit coupling": -5.72}, "static_screening_length_in_r²SCAN+rVV10_Å": 37.7, "formation_energy_eV_per_formula_unit": {"HSE06": -2.74, "r²SCAN+rVV10": -2.55, "rev-vdW-DF2": -2.49}}, "formation_energy_when_neutral_eV": {"from fcc Ca and α-S": {"HSE06": 1.8, "r²SCAN+rVV10": 1.64, "rev-vdW-DF2": 1.73}, "on the two limits": "They are lower bounds, since a guest's own compounds with the host's elements may form first, which can raise them by several eV.", "W-rich, with Ca from fcc Ca": {"HSE06": 0.43, "r²SCAN+rVV10": 0.37, "rev-vdW-DF2": 0.48}, "S-rich, with Ca from fcc Ca": {"HSE06": 1.8, "r²SCAN+rVV10": 1.64, "rev-vdW-DF2": 1.73}}, "charge_with_the_Fermi_level_at_mid_gap": {"HSE06": "0", "screened hybrid": "0", "r²SCAN+rVV10": "0", "rev-vdW-DF2": "0"}, "charges_stable_within_the_gap": {"HSE06": [1, 0, -1], "screened hybrid": [1, 0, -1]}, "charge_transition_levels": [{"transition": "(+2/+1)", "from_the_vacuum_eV": {"HSE06": -6.45, "screened hybrid": -6.49, "r²SCAN+rVV10": -6.48, "rev-vdW-DF2": -6.5, "r²SCAN+rVV10 with spin–orbit coupling": -6.46}, "above_the_valence_band_eV": {"HSE06": -0.34, "screened hybrid": -0.06, "r²SCAN+rVV10": -0.53, "rev-vdW-DF2": -0.57, "r²SCAN+rVV10 with spin–orbit coupling": -0.74}, "below_the_conduction_band_eV": {"HSE06": 2.7, "screened hybrid": 2.99, "r²SCAN+rVV10": 2.5, "rev-vdW-DF2": 2.43, "r²SCAN+rVV10 with spin–orbit coupling": 2.45}}, {"transition": "(+1/0)", "from_the_vacuum_eV": {"HSE06": -5.3, "screened hybrid": -5.34, "r²SCAN+rVV10": -5.33, "rev-vdW-DF2": -5.34, "r²SCAN+rVV10 with spin–orbit coupling": -5.3}, "above_the_valence_band_eV": {"HSE06": 0.81, "screened hybrid": 1.1, "r²SCAN+rVV10": 0.62, "rev-vdW-DF2": 0.59, "r²SCAN+rVV10 with spin–orbit coupling": 0.42}, "below_the_conduction_band_eV": {"HSE06": 1.55, "screened hybrid": 1.83, "r²SCAN+rVV10": 1.35, "rev-vdW-DF2": 1.28, "r²SCAN+rVV10 with spin–orbit coupling": 1.29}}, {"transition": "(0/-1)", "from_the_vacuum_eV": {"HSE06": -3.96, "screened hybrid": -3.99, "r²SCAN+rVV10": -4.03, "rev-vdW-DF2": -4.19, "r²SCAN+rVV10 with spin–orbit coupling": -4.04}, "above_the_valence_band_eV": {"HSE06": 2.15, "screened hybrid": 2.44, "r²SCAN+rVV10": 1.92, "rev-vdW-DF2": 1.74, "r²SCAN+rVV10 with spin–orbit coupling": 1.69}, "below_the_conduction_band_eV": {"HSE06": 0.21, "screened hybrid": 0.48, "r²SCAN+rVV10": 0.05, "rev-vdW-DF2": 0.13, "r²SCAN+rVV10 with spin–orbit coupling": 0.02}}], "agreement_of_the_methods": "HSE06, r²SCAN+rVV10 and rev-vdW-DF2 agree on the sign of the formation energy from the elements, and span 0.16 eV, or 9% of the largest. HSE06, screened hybrid, r²SCAN+rVV10 and rev-vdW-DF2 agree on its charge at mid-gap. From the vacuum, the 4 functionals' (+2/+1) levels span 0.05 eV, or 2% of HSE06's gap. From the vacuum, the 4 functionals' (+1/0) levels span 0.04 eV, or 2% of HSE06's gap. From the vacuum, the 4 functionals' (0/-1) levels span 0.23 eV, or 10% of HSE06's gap.", "states": [{"charge": 2, "method": "HSE06", "net_spin_μB": 0, "structure": "One Ca lies 1.24 Å outwards and 0.55 Å sideways from a site of S, with 4 S at 2.87 (×2) and 3.33 (×2) Å and 3 W at 3.27 (×2) and 3.67 Å.", "Bader_charges_e": ["Ca +1.60"], "one_electron_levels_in_the_gap_eV": {"HSE06": ["1.19: empty, 61% on W, 29% on S, 10% on Ca", "1.27: empty, 61% on W, 30% on S, 9% on Ca", "2.25: empty, 45% on W, 36% on S, 19% on Ca"], "r²SCAN+rVV10 with spin–orbit coupling": ["0.54 (×2): empty", "0.70 (×2): empty", "1.59 (×2): empty"]}, "charge_correction_eV": 3.64, "nearest_atoms": ["Ca 0.00 0.27 2.71", "W 0.00 -2.03 -0.15", "W -1.51 0.60 -0.17", "W 1.51 0.60 -0.17", "S 1.52 2.38 1.49", "S -1.52 2.38 1.49", "S 3.04 -0.28 1.48", "S -3.04 -0.28 1.48", "S 1.53 -2.92 1.48", "S -1.53 -2.92 1.48", "S 0.00 -0.28 -1.77"]}, {"charge": 1, "method": "HSE06", "net_spin_μB": 1, "structure": "One Ca lies 1.04 Å outwards and 0.38 Å sideways from a site of S, with 4 S at 2.92, 2.95, 3.18 and 3.23 Å and 3 W at 3.09, 3.30 and 3.32 Å.", "largest_moments_μB": ["W 0.48", "W 0.13", "Ca 0.10", "W 0.09"], "Bader_charges_e": ["Ca +1.53"], "one_electron_levels_in_the_gap_eV": {"HSE06": ["0.48: up, filled, 62% on W, 29% on S, 9% on Ca", "1.56: up, empty, 62% on W, 28% on S, 10% on Ca", "1.57: down, empty, 61% on W, 29% on S, 11% on Ca", "1.68: down, empty, 61% on W, 29% on S, 10% on Ca"], "r²SCAN+rVV10 with spin–orbit coupling": ["0.31: filled", "0.89: empty", "0.94: empty", "1.06: empty"]}, "charge_correction_eV": 0.99, "nearest_atoms": ["Ca 0.16 0.11 2.51", "W -0.21 -1.84 -0.15", "W -1.70 0.71 -0.15", "W 1.43 0.80 -0.22", "S 1.39 2.54 1.46", "S 2.91 -0.10 1.46", "S -1.67 2.50 1.49", "S 1.35 -2.72 1.49", "S -1.72 -2.75 1.48", "S -3.23 -0.14 1.48", "S -0.15 -0.10 -1.76"]}, {"charge": 0, "method": "HSE06", "net_spin_μB": 2, "structure": "One Ca lies 0.90 Å outwards from a site of S, with 3 W at 3.12 Å and 6 S at 3.18 Å.", "largest_moments_μB": ["W 0.49", "W 0.49", "W 0.49", "Ca 0.20"], "Bader_charges_e": ["Ca +1.47"], "one_electron_levels_in_the_gap_eV": {"HSE06": ["0.78 (×2): up, filled, 62% on W, 28% on S, 10% on Ca", "2.03 (×2): down, empty, 60% on W, 29% on S, 11% on Ca"], "r²SCAN+rVV10 with spin–orbit coupling": ["0.58: filled", "0.70: filled", "1.30: empty", "1.44: empty"]}, "nearest_atoms": ["Ca 0.00 0.00 2.36", "W -0.01 -1.80 -0.19", "W -1.56 0.90 -0.19", "W 1.55 0.90 -0.19", "S 1.53 -2.64 1.47", "S 3.05 0.00 1.47", "S 1.52 2.65 1.47", "S -1.54 -2.64 1.47", "S -1.53 2.65 1.47", "S -3.06 0.00 1.47", "S -0.01 0.00 -1.75"], "next_states_found": [{"higher_by_eV": {"HSE06": 0.09}, "net_spin_μB": 0, "structure": "One Ca lies 0.93 Å outwards and 0.37 Å sideways from a site of S, with 4 S at 2.92 (×2) and 3.15 (×2) Å and 3 W at 3.03 and 3.21 (×2) Å."}]}, {"charge": -1, "method": "HSE06", "net_spin_μB": 1, "structure": "One Ca lies 0.82 Å outwards and 0.14 Å sideways from a site of S, with 3 W at 3.03 and 3.07 (×2) Å and 6 S at 3.04, 3.08, 3.11, 3.16 and 3.29 (×2) Å.", "largest_moments_μB": ["W 0.43", "W 0.30", "Ca 0.10", "W -0.08", "W 0.06"], "Bader_charges_e": ["Ca +1.40"], "one_electron_levels_in_the_gap_eV": {"HSE06": ["1.27 (×2): up, filled, 62% on W, 27% on S, 10% on Ca", "0.03: down, filled, 60% on W, 40% on S", "1.43: down, filled, 62% on W, 28% on S, 11% on Ca", "2.35: down, empty, 66% on W, 26% on S, 7% on Ca"], "r²SCAN+rVV10 with spin–orbit coupling": ["1.01: filled", "1.14: filled", "1.19: filled", "1.68: empty"]}, "charge_correction_eV": 0.64, "nearest_atoms": ["Ca 0.00 0.00 2.28", "W -0.14 -1.87 -0.16", "W -1.69 0.75 -0.18", "W 1.51 0.82 -0.22", "S -1.62 2.53 1.47", "S 1.42 -2.71 1.47", "S 1.45 2.55 1.46", "S -1.66 -2.73 1.48", "S 2.97 -0.08 1.46", "S -3.18 -0.12 1.48", "S -0.10 -0.09 -1.74"]}], "lowest_neutral_shapes_of_the_search": [{"method": "r²SCAN+rVV10, roughly, in the small cell", "above_the_lowest_eV": 0.0, "net_spin_μB": 2, "structure": "One Ca lies 0.90 Å outwards from a site of S, with 3 W at 3.10 Å and 6 S at 3.19 (×4) and 3.20 (×2) Å."}, {"method": "r²SCAN+rVV10, roughly, in the small cell", "above_the_lowest_eV": 0.05, "net_spin_μB": 0, "structure": "One Ca lies 0.93 Å outwards and 0.34 Å sideways from a site of S, with 4 S at 2.94 (×2) and 3.16 (×2) Å and 3 W at 3.02 and 3.19 (×2) Å."}, {"method": "r²SCAN+rVV10, roughly, in the small cell", "above_the_lowest_eV": 2.32, "net_spin_μB": 0, "structure": "One Ca lies 0.49 Å outwards from a site of S, with 7 S at 2.82, 3.16 (×2), 3.19 (×2) and 3.21 (×2) Å and 3 W at 3.05 (×2) and 3.07 Å."}], "run_times": ["r²SCAN+rVV10 single point in our DFT code (48 atoms): 13 s on 4 vCPUs (AMD EPYC).", "r²SCAN+rVV10 rough relaxations of the search, up to eight in turn, in our DFT code, 18 runs (48 atoms): 44 to 1,407 s each on 4 vCPUs (AMD EPYC, AMD EPYC 9755).", "relaxations with a learned potential, and not DFT (48 atoms): 6 s on one shared H100.", "r²SCAN+rVV10 single point in our DFT code, 6 runs (108 atoms): 21 to 99 s each on 16 vCPUs (AMD EPYC, AMD EPYC 9755, Intel Xeon Platinum 8488C).", "r²SCAN+rVV10 relaxation in our DFT code, 8 runs (108 atoms): 32 to 94 s each on 16 vCPUs (AMD EPYC).", "HSE06 single point in our DFT code (108 atoms): 15 s on one H200.", "HSE06 relaxation in our DFT code, 11 runs (108 atoms): 11 to 79 s each on one H200.", "HSE06 search for a lower electronic state in our DFT code, 5 runs (108 atoms): 30 to 57 s each on one H100.", "r²SCAN+rVV10 search for a lower electronic state in our DFT code, 5 runs (108 atoms): 272 to 424 s each on 16 vCPUs (AMD EPYC 9755).", "screened hybrid single point in our DFT code (108 atoms): 20 s on one H200.", "screened hybrid single point with a search for a lower electronic state in our DFT code, 4 runs (108 atoms): 32 to 94 s each on one H100.", "rev-vdW-DF2 single point in our DFT code (108 atoms): 19 s on 16 vCPUs (AMD EPYC).", "rev-vdW-DF2 relaxation with a search for a lower electronic state in our DFT code, 4 runs (108 atoms): 66 to 242 s each on 16 vCPUs (AMD EPYC 9755, Intel Xeon 6975P-C).", "r²SCAN+rVV10 spin–orbit single point in our DFT code (108 atoms): 9 s on one H200.", "r²SCAN+rVV10 spin–orbit single point with a search for a lower electronic state in our DFT code, 4 runs (108 atoms): 16 to 37 s each on one H100."]}